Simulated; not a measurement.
{"formula": "K2NaNpO5", "space_group": "Immm", "property": "refractive index and optical absorption", "method": {"name": "r²SCAN with spin–orbit coupling, by independent particles, with the shift that would give HSE06's gap without the coupling, and without excitons, local fields or phonons", "program": "dft", "known_error": "In our tests it missed 15 measured gaps of compounds of Tl, Pb or Bi by 0.4 eV on average, mostly too low, and eight refractive indices were 4% too high."}, "notes": ["Each transition is smeared by 0.1 eV, which limits how well an onset is placed.", "The remaining notes are on the crystal's structure and ground state.", "Where empty 5f levels set the gap, that in r²SCAN can be far narrower than a hybrid functional's, and we haven't tested it against measurement.", "With spin–orbit coupling a gap in r²SCAN is usually too narrow, so it needn't be nearer the real one than the gap without."], "caution": "Some of these results are doubtful; see the notes after them.", "structure": {"cell": {"a": 4.282, "b": 5.908, "c": 12.493}, "sites": [["K", "4i", 0, 0, 0.2787], ["Na", "2b", 0, 0.5, 0.5], ["Np", "2d", 0.5, 0, 0.5], ["O", "2c", 0.5, 0.5, 0], ["O", "8l", 0, 0.2696, 0.1112]], "relaxed_in": "r²SCAN", "starting_structure": "a calculated one from the Alexandria database"}, "values": {"refractive_index_at_long_wavelengths": 1.83, "electronic_permittivity": 3.33, "refractive_index_at_589_nm": 1.89, "refractive_index_at_589_nm_by_polarisation": {"along a": 1.88, "along b": 1.88, "along c": 1.89}, "birefringence_at_long_wavelengths": 0.032, "birefringence_at_589_nm": 0.01, "abbe_number": 16, "onset_of_direct_absorption_at_1_per_μm_eV": 2.91, "onset_above_band_gap_eV": 0.2, "onset_of_direct_absorption_at_10_per_μm_eV": 4.21, "direct_absorption_at_589_nm_per_μm": 0, "efficiency_of_an_ideal_solar_cell_0.5_μm_thick_by_direct_absorption_percent": 5.2}, "ground_state": {"method": "r²SCAN", "program": "dft", "energy_above_hull_meV_per_atom": 98, "magnetic_order": "none"}, "notes_on_the_results": {"notes": ["Every transition is moved up by 1.83 eV, which without the coupling would make the least direct gap 3.12 eV, as in HSE06. The coupling narrows r²SCAN's least direct gap by 0.31 eV, to 0.98 eV, which the shift makes 2.81 eV. It narrows r²SCAN's band gap by 0.35 eV, and the same change turns the 3.06 eV in HSE06 into 2.71 eV.", "Some polarisation reaches 1 per μm at 2.84 eV, and at 3.37 eV all of them do, a spread of 0.54 eV. By axis, it is first reached at 2.84 eV along a, 3.31 eV along b and 3.37 eV along c.", "Up to 10 eV, the mean ε₂, smoothed by 0.1 eV, has 5 peaks, of which the lowest in energy and the most prominent are 2.3 at 4.4 eV, 2.0 at 5.8 eV, 5.4 at 8.5 eV and 4.4 at 9.9 eV.", "Sunlight (AM1.5G) offers 3.9 mA/cm² above the band gap of 2.71 eV, of which a film 500 nm thick on a mirror, with no reflection at its front, absorbs 2.3 by direct transitions. With only the radiative loss of a perfect absorber with that gap, a film's efficiency would be 5.2%. That is as uncertain as the absorption near the edge.", "Without the coupling, by the same functional and shift, absorption would reach 1 per μm at 4.12 eV, which is 1.06 eV above its band gap of 3.06 eV; the index at 589 nm would be 1.89; the Abbe number would be 19.9; a film's efficiency would be 0.2%.", "With an empty 5f shell, the real absorption can begin far under HSE06's gap. UO₃'s begins about 1 eV under it (Wei et al., Chem. Sci. 16, 6744, 2025), and uranyl salts absorb from 2.5 eV (Skrodzki et al., Sci. Rep. 8, 11629, 2018), though our HSE06 gives UO₂F₂ a gap of 5.0 eV. The shift exceeds the unshifted direct gap with the coupling, so the strength of the absorption near the edge is uncertain. r²SCAN misplaces the f levels of Np, so the transitions from or to them are unreliable.", "HSE06's own gap with the coupling is 2.59 eV, where this spectrum takes 2.71."]}, "run_times": {"this_property": ["r²SCAN single point (9 atoms, 64 k-points): 11 s on 4 vCPUs (Intel Xeon).", "HSE06 single point with band energies (9 atoms, 135 k-points, bands at 6 k-points): 2.3 min on 16 vCPUs (Intel Xeon).", "r²SCAN+SOC single point with band energies (9 atoms, 64 k-points, with a search for the band edges over many further k-points): 76 s on 16 vCPUs (Intel Xeon).", "r²SCAN+SOC single point with independent-particle optics (9 atoms, 243 k-points, 6,561-point k-mesh for the optics, 90 empty bands): 31 min on 32 vCPUs (Intel Xeon).", "r²SCAN single point with independent-particle optics (9 atoms, 243 k-points, 6,561-point k-mesh for the optics, 45 empty bands): 9.6 min on 16 vCPUs (Intel Xeon).", "r²SCAN single point with independent-particle optics (9 atoms, 120 k-points, 45 empty bands, k·p interpolation between the k-points): 3.6 min on 4 vCPUs (Intel Xeon).", "Together these used 20 vCPU-hours."]}}